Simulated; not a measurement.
{"formula": "Tl2EuP4O12", "space_group": "I-4", "property": "refractive index and optical absorption", "method": {"name": "r²SCAN by independent particles, moved to HSE06's gap, without excitons, local fields, phonons or spin–orbit coupling", "program": "dft", "known_error": "In our test on PbTe, whose gap spin–orbit coupling nearly closes, this method falsely made it a solar cell of 28% efficiency."}, "notes": ["Spin–orbit coupling, which is left out, may change the gap and this spectrum.", "The onsets share the error of HSE06's gap. In our tests on three rock-salt chalcogenides of divalent europium, HSE06's gap was 1 to 1.5 eV narrower than the measured one, and we have no test on its other compounds.", "Coordinates of k are in the reciprocal axes of the conventional cell.", "The remaining notes are on the crystal's structure and ground state.", "r²SCAN can make the volume of a compound of divalent Eu 5% too small.", "r²SCAN puts europium's filled 4f states too high, so the real gap may be much wider than r²SCAN's.", "The ground state's two gaps alone don't show whether spin–orbit coupling has inverted the bands.", "With spin–orbit coupling a gap in r²SCAN is usually too narrow, unless the bands are inverted, so it needn't be nearer the real one than the gap without.", "r²SCAN can choose the wrong magnetic order, or give one to a crystal that really has none."], "caution": "Some of these results are doubtful; see the notes after them.", "values": {"refractive_index_at_long_wavelengths": 1.75, "electronic_permittivity": 3.07, "refractive_index_at_589_nm": 2.03, "refractive_index_at_589_nm_by_polarisation": {"across c": 1.98, "along c": 2.12}, "birefringence_at_long_wavelengths": 0.044, "birefringence_at_589_nm": 0.143, "abbe_number": null, "onset_of_direct_absorption_at_1_per_μm_eV": 2.01, "onset_above_band_gap_eV": 0.03, "onset_of_direct_absorption_at_10_per_μm_eV": 7.05, "direct_absorption_at_589_nm_per_μm": 5.7, "efficiency_of_an_ideal_solar_cell_0.5_μm_thick_by_direct_absorption_percent": 18.9}, "structure": {"cell": {"a": 7.589, "c": 10.208}, "sites": [["Tl", "4e", 0, 0, 0.1676], ["Eu", "2c", 0, 0.5, 0.25], ["P", "8g", 0.1552, 0.2151, 0.531], ["O", "8g", 0.0512, 0.8101, 0.5667], ["O", "8g", 0.1214, 0.6805, 0.0464], ["O", "8g", 0.1877, 0.7493, 0.3428]], "relaxed_in": "r²SCAN", "starting_structure": "a guess, made by putting other elements into another crystal's structure, and relaxing or resizing it with learned potentials"}, "ground_state": {"method": "r²SCAN", "program": "dft", "energy_above_hull_meV_per_atom": 3, "magnetic_order": "ferromagnetic", "kind_of_order_is_decided_in_this_method": false}, "notes_on_the_results": {"notes": ["Spin–orbit coupling takes much of r²SCAN's gap, so this spectrum, which lacks it, may be far from the real one.", "Every transition is moved up by 1.81 eV, which makes the least direct gap 2.01 eV, as in HSE06. The band gap in HSE06 is 1.98 eV, and without phonons nothing is absorbed between the two.", "The transition across r²SCAN's least direct gap, at the zone-boundary point k = (0, 0, 1), is weak: its Kane energy 2|p|²/m is 0.01 eV, as a mean over polarisations. That is summed over the 3 transitions within about 0.03 eV of the lowest. No transition at that point up to 3.0 eV higher has a mean Kane energy of 1 eV.", "Up to 9 eV, the mean ε₂, smoothed by 0.1 eV, has 7 peaks, of which the lowest in energy and the most prominent are 1.2 at 2.3 eV, 2.6 at 7.2 eV, 2.3 at 8.1 eV and 3.5 at 8.9 eV.", "Light of 589 nm lies above the direct gap, so the index there is the real part of a complex one, which we haven't tested and which can change fast with the wavelength. The mean index doesn't rise from 656 nm to 486, where it is 1.89 and 1.46, so it has no Abbe number.", "Sunlight (AM1.5G) offers 15.1 mA/cm² above the band gap of 1.98 eV, of which a film 500 nm thick on a mirror, with no reflection at its front, absorbs 12.3. With only the radiative loss of a perfect absorber with that gap, a film's efficiency would be 18.9%. That is as uncertain as the absorption near the edge.", "The shift exceeds the gap that it corrects, so the strength of the absorption near the edge is uncertain. Where that absorption is strong, the index is uncertain too, even at long wavelengths. In a magnet one shift for all transitions is crude, and those within an ion's own shell, which colour many such crystals, are missing. Local fields, which are strong in a molecule or a molecular ion, would lower the index most along its bonds, and can halve the birefringence. With Tl, spin–orbit coupling could lower the edge by anything from almost nothing to about 1.2 eV, and no value from this spectrum is corrected for that. If p, d or f levels of Tl form a band edge, spin–orbit coupling mixes them, which can brighten a weak or forbidden transition, though not one that parity forbids. r²SCAN misplaces the f levels of Eu, so the transitions from or to them are unreliable.", "The remaining notes are on the crystal's structure and ground state.", "The magnetic order is undecided, since the lowest states are too close to rank with confidence. The spins lie 7.4 Å or more apart and hardly couple, so they would be paramagnetic at all but the lowest temperatures."]}, "run_times": {"this_property": ["HSE06 single point with band energies (19 atoms, 3×3×3 k-mesh, bands at 4 k-points, spin-polarised): 53 s on 16 vCPUs (Intel Xeon).", "r²SCAN single point with independent-particle optics (19 atoms, 128 k-points, 145 bands, k·p interpolation between the k-points, spin-polarised): 41 s on 16 vCPUs (AMD EPYC).", "r²SCAN single point with independent-particle optics (19 atoms, 128 k-points, 1 k-point for the optics, 35 empty bands, spin-polarised): 70 s on 16 vCPUs (Intel Xeon).", "Together these used 44 vCPU-minutes."]}}